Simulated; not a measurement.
{"formula": "La4GaTe3", "space_group": "P2/c", "property": "band gap", "method": {"name": "HSE06, without phonons or spin–orbit coupling, but for the values that name the coupling", "program": "dft", "known_error": "In our tests HSE06 closed several narrow gaps, of up to 0.3 eV, and an optical one of 0.75 eV. A zero can also be false where the real crystal has a lower symmetry."}, "notes": ["The calculation keeps the crystal's symmetry, so it could miss a gap that needs orbitals or charges to order, or atoms to pair."], "structure": {"cell": {"a": 7.922, "b": 9.12, "c": 7.851, "beta": 109.46}, "sites": [["La", "4g", 0.2334, 0.1162, 0.0009], ["La", "4g", 0.2392, 0.3618, 0.4878], ["Ga", "2e", 0, 0.1277, 0.25], ["Te", "2e", 0, 0.6234, 0.25], ["Te", "2f", 0.5, 0.3779, 0.25], ["Te", "2f", 0.5, 0.8741, 0.25]], "relaxed_in": "r²SCAN+rVV10", "starting_structure": "a calculated one from the Alexandria database"}, "values": {"band_gap_eV": 0.0, "band_gap_with_spin_orbit_eV": 0.0}, "ground_state": {"method": "r²SCAN+rVV10", "program": "dft", "energy_above_hull_meV_per_atom": 10, "band_gap_eV": 0.0, "band_gap_with_spin_orbit_eV": 0.0, "magnetic_order": "none"}, "notes_on_the_results": {"notes": ["When HSE06 is made self-consistent with spin–orbit coupling, there is still no gap."]}, "run_times": {"this_property": ["HSE06 single point with band energies (16 atoms, 36 k-points, bands at 11 k-points): 47 s on 32 vCPUs (AMD EPYC).", "r²SCAN+SOC single point with band energies (16 atoms, 60 k-points, with a search for the band edges over many further k-points): 63 s on 16 vCPUs (AMD EPYC).", "HSE06+SOC single point with band energies (16 atoms, 36 k-points, bands at 3 k-points): 17 min on 8 vCPUs (AMD EPYC).", "r²SCAN single point (16 atoms, 16 k-points): 13 s on 4 vCPUs (AMD EPYC).", "r²SCAN single point (16 atoms, 180 k-points): 32 s on 16 vCPUs (AMD EPYC).", "r²SCAN single point with band energies (16 atoms, 90 k-points, bands at 162 k-points): 62 s on 16 vCPUs (AMD EPYC).", "Together these used 3.4 vCPU-hours."]}}